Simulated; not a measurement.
{"formula": "Te2O3F2", "space_group": "P-1", "property": "surface energy and band edges", "of": {"face": "(0 0 1)", "termination": "F, with OF at 1.16 Å beneath it as cut"}, "method": {"name": "r²SCAN+rVV10 on a slab, with HSE06 for the band edges that are marked so", "program": "dft", "known_error": "In our tests on ten faces, ionisation energies were on average 0.4 eV off in HSE06 and 0.8 in r²SCAN, and up to 1.1 and 1.7 too low (MgO), and seven faces' affinities 0.3 and 0.4 eV off on average, and up to 0.9 and 1.2; the surface energy is untested."}, "notes": ["Layers, chains or molecules can stay where the learned potential left them, with forces under the limit, so the outer atoms' moves are unsure.", "The cut breaks no bond between nearest neighbours.", "The slab is bare and stoichiometric. A learned potential (PET-OMat) chose its cut and starting positions, from which r²SCAN+rVV10 relaxed it, with its middle held. A reconstruction may have been missed.", "The values leave out spin–orbit coupling.", "The remaining notes are on the crystal's structure and ground state.", "The gap in r²SCAN+rVV10 is typically 20 to 30% too narrow, by our tests."], "structure": {"cell": {"a": 5.073, "b": 6.225, "c": 6.821, "alpha": 98.32, "beta": 110.6, "gamma": 92.58}, "sites": [["Te", "2i", 0.1189, 0.4026, 0.2151], ["Te", "2i", 0.364, 0.0279, 0.7552], ["O", "2i", 0.0104, 0.8726, 0.7044], ["O", "2i", 0.14, 0.6838, 0.0665], ["O", "2i", 0.3874, 0.1504, 0.0699], ["F", "2i", 0.1762, 0.4606, 0.708], ["F", "2i", 0.3897, 0.8019, 0.5224]], "relaxed_in": "r²SCAN+rVV10", "starting_structure": "a calculated one from the Materials Project", "slab": {"atoms": 42, "thickness_A": 18.9, "surface_cell": {"a": 5.07, "b": 6.23, "gamma": 92.6}}}, "values": {"surface_energy_J_per_m2": 0.3, "cleavage_energy_meV_per_A2": 37.5, "ionisation_energy_eV": 7.45, "electron_affinity_eV": 3.63, "ionisation_energy_hse06_eV": 8.0, "electron_affinity_hse06_eV": 3.34, "gap_at_face_eV": 3.81, "tensile_surface_stress_averaged_over_directions_N_per_m": 0.0, "outer_atoms_move_out_from_slab_middle_A": {"F": 0.01}}, "ground_state": {"method": "r²SCAN+rVV10", "program": "dft", "energy_above_hull_meV_per_atom": 0, "magnetic_order": "none"}, "run_times": {"this_property": ["The learned potential PET-OMat, first guess at the structure, which DFT may not use (14 atoms): 12 s on 4 vCPUs (AMD EPYC).", "The learned potential PET-OMat, screening and relaxations of candidate slabs, 3 runs (at most 128 atoms): from 84 s (1 face) to 4.1 min (13 faces) on 16 vCPUs, summing to 7.1 min.", "r²SCAN+rVV10 relaxation in a fixed cell, 6 runs (cell with vacuum): from 24 s (28 atoms, 12 k-points, 9 steps) to 53 s (70 atoms, 8 k-points, 7 steps) on 16 vCPUs, summing to 3.7 min.", "r²SCAN+rVV10 single point, 5 runs: from 6 s (14 atoms, 60 k-points) to 22 s (28 atoms, 16 k-points, cell with vacuum) on 4 vCPUs, summing to 56 s.", "r²SCAN+rVV10 single point, 7 runs (cell with vacuum): from 11 s (42 atoms, 4 k-points) to 32 s (42 atoms, 16 k-points) on 16 vCPUs, summing to 2.5 min.", "r²SCAN+rVV10 single point with band energies, 3 runs (cell with vacuum): from 57 s (42 atoms, 16 k-points, bands at 29 k-points) to 84 s (70 atoms, 9 k-points, bands at 20 k-points) on 16 vCPUs, summing to 3.6 min.", "r²SCAN+rVV10 single point with band energies, 2 runs (14 atoms, 36 k-points, bands at 1 k-point): 4 to 6 s each on 4 vCPUs (AMD EPYC).", "HSE06 single point with band energies (14 atoms, 36 k-points, bands at 6 k-points): 21 s on 16 vCPUs (Intel Xeon).", "HSE06 single point, 3 runs (cell with vacuum): from 43 s (28 atoms, 6 k-points) to 74 s (42 atoms, 6 k-points) on 16 vCPUs (Intel Xeon), summing to 2.8 min.", "Together these used 5.4 vCPU-hours.", "These runs were for 3 cuts of its faces together."]}}